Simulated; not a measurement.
{"formula": "AsPO5", "space_group": "P2_12_12_1", "property": "surface energy and band edges", "of": {"face": "(0 1 0)", "termination": "O, with O at 0.26 Å and As at 0.50 Å beneath it as cut"}, "method": {"name": "r²SCAN on a slab, with HSE06 for the band edges that are marked so", "program": "dft", "known_error": "In our tests on ten faces, ionisation energies were on average 0.4 eV off in HSE06 and 0.8 in r²SCAN, and up to 1.1 and 1.7 too low (MgO), and seven faces' affinities 0.3 and 0.4 eV off on average, and up to 0.9 and 1.2; the surface energy is untested."}, "notes": ["The band edges are the crystal's own, and leave out the face's states in the gap.", "The cut breaks 10.4 As–O (1.76 to 1.85 Å) bonds per nm², for the two new faces together.", "The slab is bare and stoichiometric. A learned potential (PET-OMat) chose its cut and starting positions, from which r²SCAN relaxed it, with its middle held. A reconstruction may have been missed.", "The remaining notes are on the crystal's structure and ground state.", "The gap in r²SCAN is typically 20 to 30% too narrow, by our tests."], "caution": "Some of these results are doubtful; see the notes after them.", "structure": {"cell": {"a": 4.549, "b": 8.181, "c": 8.471}, "sites": [["As", "4a", 0.1229, 0.1501, 0.4017], ["P", "4a", 0.1121, 0.534, 0.7828], ["O", "4a", 0.0436, 0.5037, 0.9597], ["O", "4a", 0.0886, 0.82, 0.0394], ["O", "4a", 0.1571, 0.5964, 0.2465], ["O", "4a", 0.1636, 0.0206, 0.8216], ["O", "4a", 0.2136, 0.7117, 0.7521]], "relaxed_in": "r²SCAN", "starting_structure": "a measured one from the Crystallography Open Database", "slab": {"atoms": 84, "thickness_A": 24.5, "surface_cell": {"a": 4.55, "b": 8.47, "gamma": 90.0}}}, "values": {"surface_energy_J_per_m2": 0.76, "ionisation_energy_eV": 10.09, "electron_affinity_eV": 6.83, "ionisation_energy_hse06_eV": 11.1, "electron_affinity_hse06_eV": 6.56, "gap_at_face_eV": 2.64, "filled_surface_states_above_valence_top_eV": 0.62, "tensile_surface_stress_averaged_over_directions_N_per_m": -0.4, "outer_atoms_move_out_from_slab_middle_A": {"O": 0.0}}, "ground_state": {"method": "r²SCAN", "program": "dft", "energy_above_hull_meV_per_atom": 0, "magnetic_order": "none"}, "notes_on_the_results": {"notes": ["Relaxing moves O atoms by up to 1.6 Å, so the values are of a face that has rearranged, and may no longer end as it was cut.", "The remaining notes are on the crystal's structure and ground state.", "An estimate puts this formula's other structure higher. It rests on a stored DFT result in the DFT code's r²SCAN+rVV10, shifted by a fit to the scale of the DFT code's r²SCAN. Only the shift depends on a structure that a learned potential relaxed."]}, "run_times": {"this_property": ["The learned potential PET-OMat, first guess at the structure, which DFT may not use (28 atoms): 19 s on 4 vCPUs (AMD EPYC).", "The learned potential PET-OMat, screening and relaxations of candidate slabs, 4 runs: from 3.9 min (at most 128 atoms, 1 face) to 12 min (at most 128 atoms, 12 faces) on 16 vCPUs (AMD EPYC), summing to 27 min.", "r²SCAN relaxation in a fixed cell, 2 runs (56 atoms, 8 k-points, cell with vacuum): 5 s (8 steps) and 6 s (7 steps) on one H100 GPU.", "r²SCAN relaxation in a fixed cell, 5 runs (cell with vacuum): from 36 s (56 atoms, 8 k-points, 7 steps) to 2.4 min (84 atoms, 32 k-points, 7 steps) on 16 vCPUs, summing to 6.4 min.", "r²SCAN single point, 6 runs: from 12 s (28 atoms, 45 k-points) to 65 s (56 atoms, 15 k-points, cell with vacuum) on 4 vCPUs, summing to 3.2 min.", "r²SCAN single point, 6 runs: from 17 s (56 atoms, 10 k-points, cell with vacuum) to 2.4 min (84 atoms, 60 k-points, cell with vacuum) on 16 vCPUs, summing to 6.4 min.", "r²SCAN single point with band energies, 2 runs (84 atoms, 15 k-points, bands at 22 k-points, cell with vacuum): 68 to 80 s each on 16 vCPUs (AMD EPYC).", "r²SCAN single point with band energies, 2 runs (28 atoms, bands at 1 k-point): 13 s (16 k-points) and 17 s (45 k-points) on 4 vCPUs (AMD EPYC).", "HSE06 single point (28 atoms, 16 k-points): 20 s on 16 vCPUs (Intel Xeon 6975P-C).", "HSE06 single point, 3 runs (56 atoms, cell with vacuum): from 70 s (6 k-points) to 2.7 min (10 k-points) on 16 vCPUs (AMD EPYC), summing to 5.1 min.", "Together these used 13 vCPU-hours and 11 s of an H100.", "These runs were for 3 cuts of its faces together."]}}